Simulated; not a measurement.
{"formula": "TlUOBr4", "space_group": "C2/m", "property": "orbital make-up of the electronic states", "method": {"name": "r²SCAN+rVV10, with Löwdin's projections of the states", "program": "our DFT code", "known_error": "In our tests on 61 crystals, our DFT code and VASP agreed within 0.05 eV on a centre and 1 point on a share nine times in ten, but another choice of orbitals often changes a share by 10 to 60% of itself, and typically moves a centre by 0.1 eV, or by 0.3 for an early metal's d and 0.7 for a metal's p."}, "notes": ["Our DFT code projects the states on free atoms' orbitals, made orthogonal by Löwdin's method, and our own script averages over energy, so counts and shares are approximate.", "A shell's centre is the mean energy of the middle 80% of its filled states, over all its element's atoms, and its marks are the means around their 10% and 90% points. Its count includes its share of the bonds, so a formally empty shell has one too.", "What a shell has below the lowest energy that is counted, as in the 2s bands of N, O and F, is left out, so its count can be short.", "Energies are from the valence-band top, and states are counted down to −12 eV, or −17 for Tl 6s. A shell may have gaps between its marks, so its centre is a mean and needn't be a level. Weight in a distant band can pull a mark far out, and the centre too.", "In reality the 5f states of U are much changed by spin–orbit coupling and by correlation, which are left out, so their figures are only a rough guide.", "The shares of the highest filled and the lowest empty state are means over any states that are degenerate with them. Those within 0.3 eV can differ, since a flatter band nearby can outweigh that state.", "The rest of the states lies in shells that aren't named, such as most elements' outer s, or in no orbital, as between the atoms. Most metals' empty p shells aren't projected on, so their neighbours' counts and shares take in part of that weight.", "The d shell of U is wide enough to take in part of the neighbours' states, so its weight in the filled states can be too high.", "These states are calculated without spin–orbit coupling, which would split Br 4p and Tl 6p.", "The remaining notes are on the crystal's structure and ground state.", "A partly filled 5f shell has several states in r²SCAN, and a calculation can end in one that is up to 0.1 eV per atom above the lowest, with another gap and another ranking of the magnetic orders.", "The ground state's moments on uranium are the spins alone, without the orbital moments that spin–orbit coupling brings. The real moments on uranium, and their order, may be quite different, or they may vanish.", "r²SCAN puts the filled 5f levels of uranium too high and the empty ones too low, so the real gap may be much wider than r²SCAN's, as it was by 1.5 to 2 eV in our tests of three dioxides.", "With spin–orbit coupling a gap in r²SCAN+rVV10 is usually too narrow, so it needn't be nearer the real one than the gap without.", "r²SCAN+rVV10 can choose the wrong magnetic order, or give one to a crystal that really has none."], "structure": {"cell": {"a": 13.406, "b": 4.106, "c": 7.941, "beta": 107.49}, "sites": [["Tl", "2a", 0, 0, 0], ["U", "2d", 0, 0.5, 0.5], ["O", "2c", 0, 0, 0.5], ["Br", "4i", 0.3514, 0, 0.1764], ["Br", "4i", 0.3539, 0, 0.6767]], "relaxed_in": "r²SCAN+rVV10", "starting_structure": "a calculated one, made by putting other elements into a structure from the Materials Project or the Crystallography Open Database and relaxing it with the learned potential PET-OMat"}, "values": {"filled_shells": {"Tl 6s": {"electrons_per_atom": 2.0, "centre_eV": -3.48, "lower_mark_eV": -4.8, "upper_mark_eV": -0.6}, "Tl 6p": {"electrons_per_atom": 0.6, "centre_eV": -2.29, "lower_mark_eV": -3.8, "upper_mark_eV": -1.4}, "U 6d": {"electrons_per_atom": 1.8, "centre_eV": -3.34, "lower_mark_eV": -4.9, "upper_mark_eV": -1.5}, "U 5f": {"electrons_per_atom": 2.7, "centre_eV": -1.35, "lower_mark_eV": -3.7, "upper_mark_eV": 0.0}, "O 2p": {"electrons_per_atom": 4.4, "centre_eV": -3.85, "lower_mark_eV": -5.1, "upper_mark_eV": -2.4}, "Br 4p": {"electrons_per_atom": 5.2, "centre_eV": -1.76, "lower_mark_eV": -3.1, "upper_mark_eV": -0.9}}, "shares_within_0.3_eV_of_the_valence_band_top_percent": {"U 5f": 99}, "shares_within_0.3_eV_of_the_conduction_band_bottom_percent": {"U 5f": 84, "Br 4p": 14, "the rest": 1}, "shares_of_the_highest_filled_state_percent": {"U 5f": 99}, "shares_of_the_lowest_empty_state_percent": {"U 5f": 83, "Br 4p": 14, "the rest": 2}}, "ground_state": {"method": "r²SCAN+rVV10", "program": "our DFT code", "energy_above_hull_meV_per_atom": 0, "magnetic_order": "antiferromagnetic"}, "run_times": {"this_property": ["Our DFT code, r²SCAN+rVV10 single point with density of states (14 atoms, 4×4×4 k-mesh, 576-point k-mesh for the density of states, spin-polarised): 1.9 min on 16 vCPUs (Intel Xeon)."]}}